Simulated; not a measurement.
{"formula": "CoNi6Zn3", "space_group": "P2_1/m", "property": "plasma frequency and Fermi velocity", "method": {"name": "r²SCAN", "program": "The DFT code and BoltzTraP2 26.3.1", "known_error": "In our tests on 28 metals, its plasma frequencies missed the measured ones by 13% in the median and were mostly too high, most of all in the magnets Fe and FeSn, at 1.7 and 2.6 times the measured."}, "notes": ["BoltzTraP2 interpolated the bands from 14335 irreducible k-points. The sums over the Fermi surface are at 300 K, without spin–orbit coupling. The plasma frequency is Drude's, unscreened. All electrons are taken to have one mean free path λ, which isn't calculated. Correlations that make electrons heavier are left out.", "These are the figures of the magnetic order that is given, and can change much with that order.", "The remaining notes are on the crystal's structure and ground state.", "r²SCAN puts the magnetic metals Cr, Fe and Co too low in energy beside many of their compounds, so one that has been made can seem unstable, most of all where that element is among its competing phases.", "r²SCAN can give a metal moments that are too large, or that the real one lacks, and can choose the wrong order."], "structure": {"cell": {"a": 6.683, "b": 4.086, "c": 8.791, "beta": 111.2}, "sites": [["Co", "2e", 0.1019, 0.25, 0.0667], ["Ni", "2e", 0.1087, 0.25, 0.5716], ["Ni", "2e", 0.3068, 0.25, 0.3654], ["Ni", "2e", 0.502, 0.25, 0.1733], ["Ni", "2e", 0.5077, 0.25, 0.6712], ["Ni", "2e", 0.7089, 0.25, 0.9672], ["Ni", "2e", 0.9016, 0.25, 0.774], ["Zn", "2e", 0.3142, 0.25, 0.8742], ["Zn", "2e", 0.7041, 0.25, 0.4747], ["Zn", "2e", 0.9138, 0.25, 0.2727]], "relaxed_in": "r²SCAN", "starting_structure": "a calculated one from the Alexandria database"}, "values": {"plasma_frequency_eV": 4.4, "rms_fermi_velocity_1e5_m_per_s": 3.48, "resistivity_times_mean_free_path_1e-16_ohm_m2": 12.5, "lowest_plasma_frequency_eV": 3.92, "highest_plasma_frequency_eV": 4.72, "resistivity_times_mean_free_path_along_best_axis_1e-16_ohm_m2": 10.8, "resistivity_times_mean_free_path_along_worst_axis_1e-16_ohm_m2": 14.1, "spin_polarisation_of_current_percent": 80}, "ground_state": {"method": "r²SCAN", "program": "dft", "energy_above_hull_meV_per_atom": 60, "magnetic_order": "ferromagnetic"}, "notes_on_the_results": {"notes": ["The plasma frequency is 4.72 eV along b, 4.52 at 19° from [101] and 3.92 at 3° from [10−1], with a root mean square of 4.40.", "The resistivity times λ is 10.8 × 10⁻¹⁶ Ω m² along b, 13.3 at 16° from the normal to the bc plane and 14.1 at 16° from c, with a harmonic mean of 12.5.", "The mean plasma frequency is 4.17 eV for the majority spin and 1.41 eV for the minority spin, which add in squares. In these sums the two spins have 0.18 and 0.51 states per eV and atom, with root-mean-square velocities of 6.48 and 1.29 × 10⁵ m/s. With one relaxation time, the current's spin polarisation is 80%, in favour of the majority spin."]}, "run_times": {"this_property": ["r²SCAN single point with band energies, 96 runs (20 atoms, 384 k-points, spin-polarised): from 65 s (bands at 239 k-points) to 5.7 min (bands at 265 k-points) on 16 vCPUs, summing to 3.3 h.", "BoltzTraP2, band interpolation and Boltzmann transport, 4 runs (20 atoms): from 12 s (25 bands, 98 irreducible k-points) to 35 s (26 bands, 1,911 irreducible k-points) on 4 vCPUs (Intel Xeon), summing to 82 s.", "BoltzTraP2, band interpolation and Boltzmann transport, 2 runs (20 atoms, 26 bands): 78 s (5,056 irreducible k-points) and 5.7 min (14,335 irreducible k-points) on 32 vCPUs (AMD EPYC).", "Together these used 57 vCPU-hours."]}}